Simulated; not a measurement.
{"formula": "SnGeO4", "space_group": "I4_1md", "property": "doping limits", "method": {"name": "r²SCAN supercells of the charged native defects, at one k-point, corrected for their size, and set against HSE06's band edges", "program": "VASP 6.6.1, with our DFT code for the band edges and the permittivity, and pydefect 0.10.1 for the correction", "known_error": "Where two crystals' limits differed by 0.75 eV or more, the one with the lower value had reached the higher measured carrier density in 26 of 26 p-type pairs, mostly against three oxides, and 36 of 47 n-type ones, and in wide gaps the limits can be too hopeful by 0.7 eV or more."}, "notes": ["The limits are from vacancies of Sn, Ge and O; interstitial Sn, Ge and O; the antisites O on Ge, O on Sn, Ge on O, Sn on O, Ge on Sn and Sn on Ge. Net charges are in brackets, with any spin. With its electrons paired, each is taken at its usual charges, or, if it has none, at growing charges of both signs, up to one that is too great for it, and beyond 4 only as far as its ions' full charges lead. Unpaired electrons are tried where one of those states has a level for them. A listed state needn't be the defect's stable one anywhere in the gap, and at a high charge may include carriers that the host traps beside it. The supercell has 96 atoms, and its images lie 11.0 Å apart. There, at one mean-value k-point, away from Γ, VASP relaxed 89 defect structures with PBEsol, and then, with r²SCAN, each defect's best at each charge that it held. A relaxation stops, often at its first step in the second functional, once it is predicted to gain under 4 meV more in the first or 8 meV in the second, and that gain is counted. One that runs out of steps may have up to 50 meV left. The size correction (after Kumagai and Oba) uses a static permittivity of 10.1 to 17.8 by axis.", "A limit is the Fermi level at which the first of these native defects costs nothing, and says nothing of whether a dopant dissolves or is shallow.", "The remaining notes are on the crystal's structure and ground state.", "The gap of an oxide of Zn, Cd, In or tetravalent Sn in r²SCAN is often half the real one."], "caution": "Some of these results are doubtful; see the notes after them.", "structure": {"cell": {"a": 6.506, "c": 6.074}, "sites": [["Sn", "4a", 0, 0, 0], ["Ge", "4a", 0, 0, 0.497], ["O", "8b", 0, 0.1902, 0.2671], ["O", "8b", 0, 0.1944, 0.7327]], "relaxed_in": "r²SCAN", "starting_structure": "a calculated one from the Alexandria database"}, "values": {"host_band_gap_eV": 3.06, "p_type_limit_above_valence_band_eV": 0.81, "n_type_limit_below_conduction_band_eV": -1.78, "growth_for_these_limits": "the best for each doping"}, "ground_state": {"method": "r²SCAN", "program": "our DFT code", "energy_above_hull_meV_per_atom": 50, "magnetic_order": "none"}, "notes_on_the_results": {"notes": ["Aligned by the mean electrostatic potential, HSE06's valence-band top lies 0.91 eV below r²SCAN's, and its conduction-band bottom 0.25 eV above r²SCAN's, whose gap is 1.90 eV with the supercell's settings. These values leave out spin–orbit coupling, which hardly changes the ground state's gap. The chemical potentials are bounded by the crystal's competing phases, calculated in our DFT code with r²SCAN at 0 K, and by O₂ at 1000 K and 1 bar, with free energies from CODATA and the NIST-JANAF tables. Any lower form of its own formula is ignored. These energies put the crystal 50 meV per atom above its competing phases of other formulas, so it is taken as level with them, which narrows the chemical potentials' range or fixes them.", "p-type limit: 0.81 eV, counted from the valence-band top into the gap. With the Fermi level there, the O vacancy (2+) costs nothing. This is with chemical potentials, counted from the elements at 0 K, of −3.41 eV for Sn, −3.25 eV for Ge and −1.10 eV for O, in equilibrium with O₂ gas at 1000 K and 1 bar, solid GeO₂ from the Materials Project and solid SnO₂ from the Materials Project.", "In that growth, with the Fermi level at the valence-band top, the formation energies, in the order in which the donors would pin it, are −1.63 eV for the O vacancy (2+), −2.86 eV for interstitial Ge (4+), −1.38 eV for interstitial Sn (4+), −1.69 eV for Sn on O (6+), −0.65 eV for Sn on O (4+), −0.51 eV for Ge on O (4+), −0.71 eV for Ge on O (6+), −0.23 eV for Ge on O (5+, spin 1/2), 0.13 eV for Sn on O (5+, spin 1/2), 1.57 eV for Ge on O (3+, spin 1/2), 1.92 eV for Sn on O (3+, spin 1/2), 3.20 eV for interstitial Sn (2+), 3.29 eV for interstitial Ge (2+), 3.55 eV for Ge on O (2+), 4.25 eV for Sn on O (2+), 7.34 eV for Sn on O (+, spin 1/2), 8.57 eV for O on Sn (+, spin 1/2) and 8.89 eV for O on Ge (+, spin 1/2). Where a defect costs more at a greater charge, by these energies it never takes that charge with the Fermi level in the gap. Around the O vacancy (2+), its 2 nearest Ge (at first 1.91 to 1.99 Å away) move about 0.25 Å outwards, and its nearest Sn (at first 2.06 Å away) moves about 0.15 Å outwards.", "n-type limit: −1.78 eV, counted from the conduction-band bottom into the gap, and so inside the band. Only with the Fermi level there would the Ge vacancy (4−) cost nothing. This is with chemical potentials, counted from the elements at 0 K, of −0.15 eV for Sn, 0.00 eV for Ge and −2.73 eV for O, in equilibrium with elemental Ge, solid GeO₂ from the Materials Project and solid SnO₂ from the Materials Project.", "In that growth, with the Fermi level at the conduction-band bottom, the formation energies, in the order in which the acceptors would pin it, are 7.11 eV for the Ge vacancy (4−), 7.55 eV for the Sn vacancy (4−), 7.82 eV for the Ge vacancy (3−, spin 1/2), 8.17 eV for the Sn vacancy (3−, spin 1/2), 5.94 eV for interstitial O (2−), 12.33 eV for O on Ge (4−), 12.81 eV for O on Sn (4−), 11.71 eV for O on Ge (3−, spin 1/2), 12.37 eV for O on Sn (3−, spin 1/2), 5.65 eV for interstitial O (−, spin 1/2), 11.95 eV for O on Sn (2−), 11.98 eV for O on Ge (2−), 12.94 eV for O on Ge (−, spin 1/2) and 12.96 eV for O on Sn (−, spin 1/2). Where a defect costs more at a greater charge, by these energies it never takes that charge with the Fermi level in the gap. Around the Ge vacancy (4−), its 6 nearest O (at first 1.87 to 1.99 Å away) move about 0.15 Å outwards.", "HSE06 often falls short in a gap this wide. DD-RSH-CAM, a hybrid whose exact exchange follows the crystal's screening in r²SCAN, puts the band edges 4.4 eV apart, by our DFT code and without spin–orbit coupling. In oxides that is often 0.5 eV or more too wide. With its edges in place of HSE06's, the same defects would give a p-type limit of 1.86 eV and an n-type limit of −1.52 eV. In our tests on four oxides and nitrides, published n-type limits lay within about 0.2 eV of DD-RSH-CAM's, and three p-type ones between the two hybrids'.", "O on Ge (2+) and O on Sn (2+) are left out, since each doesn't hold that charge here, and takes electrons from the valence band or from distant atoms. Interstitial Ge (3+), interstitial Sn (3+), O on Ge (6−), O on Ge (5−), O on Sn (6−), O on Sn (5−), Ge on O (2−), Ge on O (−), Ge on Sn (2−), Ge on Sn (−), Sn on O (2−), Sn on O (−), Sn on Ge (2−) and Sn on Ge (−) are left out, since each doesn't hold that charge here, and gives electrons to the conduction band or to distant atoms. Whether a defect holds a charge was tested only in PBEsol or r²SCAN, so a state that is left out might be held with the Fermi level between r²SCAN's band edge and HSE06's. Both limits lie beyond r²SCAN's own band edges, so such a state could pin the Fermi level sooner. Far inside a band, a charge state that wasn't calculated can form first. So may one that the defect doesn't hold at the band's edge. Such a limit can therefore be too hopeful, by up to about 1 eV."]}, "run_times": {"this_property": ["Our DFT code, r²SCAN single point (12 atoms, 4×4×4 k-mesh): 8 s on 4 vCPUs (AMD EPYC).", "Our DFT code, HSE06 single point (12 atoms, 4×4×4 k-mesh): 16 s on 16 vCPUs (AMD EPYC).", "Our DFT code, r²SCAN single point with band energies (12 atoms, 192 k-points, bands at 4 k-points): 11 s on 4 vCPUs (AMD EPYC).", "Our DFT code, r²SCAN DFPT Γ-point phonons, permittivity and Born charges with their ground state (12 atoms, 5×5×5 k-mesh, further k-points of its own for the field's response): 35 s on 16 vCPUs (AMD EPYC).", "pydefect, finite-size charge corrections, 122 runs: 1 to 4 s each on 4 vCPUs, summing to 4.4 min.", "Our DFT code, r²SCAN DFPT permittivity and Born charges with their ground state (12 atoms, 5×5×5 k-mesh, further k-points of its own for the field's response): 17 s on 16 vCPUs (AMD EPYC).", "Our DFT code, RPA@r²SCAN dielectric matrix at one q-point with its ground state (12 atoms, 4 k-points, 1,154 empty bands, 150 eV screening cutoff): 28 s on 16 vCPUs (AMD EPYC).", "Our DFT code, DD-RSH-CAM single point (12 atoms, 4×4×4 k-mesh): 26 s on 16 vCPUs (AMD EPYC).", "Its runs, timed or not, include those on the perfect crystal, and any on an element, but not those behind its hull of competing phases."]}}